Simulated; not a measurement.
{"formula": "Pd3PtCu4", "space_group": "P4/mmm", "property": "plasma frequency and Fermi velocity", "method": {"name": "r²SCAN", "program": "The DFT code and BoltzTraP2 26.3.1", "known_error": "In our tests on 28 metals, its plasma frequencies missed the measured ones by 13% in the median and were mostly too high, most of all in the magnets Fe and FeSn, at 1.7 and 2.6 times the measured."}, "notes": ["BoltzTraP2 interpolated the bands from 468 irreducible k-points. The sums over the Fermi surface are at 300 K, without spin–orbit coupling. The plasma frequency is Drude's, unscreened. All electrons are taken to have one mean free path λ, which isn't calculated. Correlations that make electrons heavier are left out."], "values": {"plasma_frequency_eV": 6.26, "rms_fermi_velocity_1e5_m_per_s": 6.25, "resistivity_times_mean_free_path_1e-16_ohm_m2": 8.85, "lowest_plasma_frequency_eV": 5.58, "highest_plasma_frequency_eV": 6.57, "resistivity_times_mean_free_path_along_best_axis_1e-16_ohm_m2": 7.61, "resistivity_times_mean_free_path_along_worst_axis_1e-16_ohm_m2": 13.1}, "structure": {"cell": {"a": 2.789, "c": 13.69}, "sites": [["Pd", "1a", 0, 0, 0], ["Pd", "2g", 0, 0, 0.2485], ["Pt", "1b", 0, 0, 0.5], ["Cu", "2h", 0.5, 0.5, 0.1243], ["Cu", "2h", 0.5, 0.5, 0.374]], "relaxed_in": "r²SCAN", "starting_structure": "a calculated one from the Alexandria database"}, "ground_state": {"method": "r²SCAN", "program": "dft", "energy_above_hull_meV_per_atom": 16, "magnetic_order": "none"}, "notes_on_the_results": {"notes": ["The plasma frequency is 6.57 eV in the ab plane and 5.58 along c, with a root mean square of 6.26. On their own k-mesh, these sums have 0.51 states per eV and atom at the Fermi level.", "The resistivity times λ is 7.61 × 10⁻¹⁶ Ω m² in the ab plane and 13.1 along c, with a harmonic mean of 8.85."]}, "run_times": {"this_property": ["r²SCAN single point with band energies, 2 runs (8 atoms, 392 k-points): 18 s (bands at 84 k-points) and 27 s (bands at 200 k-points) on 4 vCPUs (AMD EPYC).", "r²SCAN single point with band energies, 3 runs (8 atoms, 392 k-points): from 13 s (bands at 320 k-points) to 14 s (bands at 468 k-points) on 16 vCPUs (AMD EPYC), summing to 41 s.", "BoltzTraP2, band interpolation and Boltzmann transport, 3 runs (8 atoms, 14 bands): from 20 s (468 irreducible k-points) to 28 s (200 irreducible k-points) on 4 vCPUs (AMD EPYC), summing to 70 s.", "Together these used 19 vCPU-minutes."]}}